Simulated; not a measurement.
{"formula": "Ag3CuS2", "space_group": "P1", "property": "band gap", "method": {"name": "HSE06, without phonons or spin–orbit coupling, but for the values that name the coupling", "program": "dft", "known_error": "In our tests on 80 compounds of Cu or Ag, HSE06 missed the measured gap by 0.35 eV on average, and was usually too narrow."}, "notes": ["Coordinates of k are in the reciprocal axes of the conventional cell."], "caution": "The crystal's structure or ground state is in some doubt; see the notes after the results.", "structure": {"cell": {"a": 4.632, "b": 4.534, "c": 6.257, "alpha": 82.75, "beta": 88.94, "gamma": 74.17}, "sites": [["Ag", "1a", 0, 0, 0], ["Ag", "1a", 0.2125, 0.4953, 0.3702], ["Ag", "1a", 0.6902, 0.9573, 0.601], ["Cu", "1a", 0.5196, 0.5183, 0.9862], ["S", "1a", 0.2636, 0.753, 0.7049], ["S", "1a", 0.7805, 0.3172, 0.2732]], "relaxed_in": "r²SCAN", "starting_structure": "a calculated one from the Alexandria database"}, "values": {"band_gap_eV": 1.47, "gap_type": "indirect", "valence_top_at": "zone-boundary point k = (0, 0, 0.5)", "conduction_bottom_at": "Γ", "least_direct_gap_eV": 2.03, "least_direct_gap_at": "Γ", "band_gap_with_spin_orbit_eV": 1.47}, "measured": ["Measured on Ag3CuS2 (room-temperature tetragonal, I41/amd): band gap 1.05 eV (powder, 300 K, diffuse reflectance).", "Measured on Ag3CuS2 (jalpaite, I41/amd): band gap 1.05 eV (298 K, direct).", "Measured on Ag3CuS2 (jalpaite, I41/amd): optical gap 1.05 eV (optical reflectance)."], "ground_state": {"method": "r²SCAN", "program": "dft", "energy_above_hull_meV_per_atom": 32, "band_gap_eV": 0.82, "magnetic_order": "none"}, "notes_on_the_results": {"notes": ["Spin–orbit coupling doesn't change the gap in r²SCAN on this structure, and so is taken not to change HSE06's.", "The remaining notes are on the crystal's structure and ground state.", "Another structure of this formula, one from the Materials Project in space group I4_1/a, lies 20 meV per atom below the crystal."]}, "run_times": {"this_property": ["HSE06 single point with band energies (6 atoms, 126 k-points, bands at 4 k-points): 28 s on 16 vCPUs (AMD EPYC).", "r²SCAN+SOC single point with band energies (6 atoms, 120 k-points, with a search for the band edges over many further k-points): 19 s on 16 vCPUs (AMD EPYC).", "Together these used 13 vCPU-minutes.", "Of these, the runs added for a study of the band edges with spin–orbit coupling (methods run: r²SCAN+SOC) used 5.1 vCPU-minutes.", "A calculation may also rest on runs that weren't added for it."]}}